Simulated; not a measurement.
{"formula": "Y6MgZn2", "space_group": "Immm", "property": "orbital make-up of the electronic states", "method": {"name": "r²SCAN, with Löwdin's projections of the states", "program": "our DFT code", "known_error": "In our tests on 61 crystals, our DFT code and VASP agreed within 0.05 eV on a centre and 1 point on a share nine times in ten, but another choice of orbitals often changes a share by 10 to 60% of itself, and typically moves a centre by 0.1 eV, or by 0.3 for an early metal's d and 0.7 for a metal's p."}, "notes": ["Our DFT code projects the states on free atoms' orbitals, made orthogonal by Löwdin's method, and our own script averages over energy, so counts and shares are approximate.", "A shell's centre is the mean energy of the middle 80% of its filled states, over all its element's atoms, and its marks are the means around their 10% and 90% points. Its count includes its share of the bonds, so a formally empty shell has one too.", "In our tests against measurement (in arXiv:1505.05245 and arXiv:2007.11150), r²SCAN put the d states of Zn and Cd 1.6 to 3.2 eV too high.", "Energies are from the Fermi level, and states are counted down to −17 eV. A shell may have gaps between its marks, so its centre is a mean and needn't be a level. Weight in a distant band can pull a mark far out, and the centre too.", "Densities of states are of both spins, and are converged to about 5%, except beside narrow peaks and in dips. Those at the Fermi level are averaged over about 0.1 eV, so beside a steep edge they take in its tail.", "The rest of the states lies in shells that aren't named, such as most elements' outer s, or in no orbital, as between the atoms. Most metals' empty p shells aren't projected on, so their neighbours' counts and shares take in part of that weight.", "The d shell of Y is wide enough to take in part of the neighbours' states, so its weight in the filled states and at the Fermi level can be too high."], "structure": {"cell": {"a": 9.785, "b": 9.956, "c": 10.324}, "sites": [["Y", "8l", 0, 0.2899, 0.3163], ["Y", "8m", 0.2053, 0, 0.2389], ["Y", "8n", 0.1835, 0.2774, 0], ["Mg", "2a", 0, 0, 0], ["Mg", "2c", 0.5, 0.5, 0], ["Zn", "4e", 0.364, 0, 0], ["Zn", "4j", 0.5, 0, 0.3785]], "relaxed_in": "r²SCAN", "starting_structure": "a calculated one from the Alexandria database"}, "values": {"filled_shells": {"Y 4d": {"electrons_per_atom": 2.2, "centre_eV": -1.02, "lower_mark_eV": -3.2, "upper_mark_eV": -0.2}, "Zn 3d": {"electrons_per_atom": 9.9, "centre_eV": -7.16, "lower_mark_eV": -7.4, "upper_mark_eV": -7.0}}, "states_at_the_fermi_level_per_eV_per_atom": 0.87, "mean_states_per_eV_per_atom_in_ranges_from_the_fermi_level": {"−1.5 to 0 eV": 0.94, "−0.3 to 0 eV": 1.18, "0 to 0.3 eV": 0.86, "0 to 1.5 eV": 1.1}, "shares_at_the_fermi_level_percent": {"Y 4d": 76, "the rest": 23}, "states_at_the_fermi_level_per_eV_per_atom_of_its_element": {"Y 4d": 0.99, "Zn 3d": 0.015}}, "ground_state": {"method": "r²SCAN", "program": "our DFT code", "energy_above_hull_meV_per_atom": 39, "magnetic_order": "none"}, "notes_on_the_results": {"notes": ["Within 1.5 eV of the Fermi level the density of states, per eV and atom and averaged over about 0.1 eV, is highest (1.53) at −0.50 eV. Within 1.5 eV of the Fermi level it is lowest (0.52) at −1.00 eV."]}, "run_times": {"this_property": ["Our DFT code, r²SCAN single point with density of states (18 atoms, 5×5×5 k-mesh, 10×10×10 k-mesh for the density of states): 1.7 min on 16 vCPUs (Intel Xeon)."]}}